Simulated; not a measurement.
{"formula": "Cs5TlF6", "space_group": "C2/m", "property": "spin–orbit splittings at the band edges", "method": {"name": "r²SCAN with spin–orbit coupling", "program": "dft", "known_error": "In our tests on 11 semiconductors with no atom heavier than tellurium, r²SCAN's split-off energies were typically 5% under the measured ones (in Carrier and Wei, arXiv:cond-mat/0403409), while its gaps are usually too narrow, and its spin splittings have had only one test against measurement (Sakano et al., arXiv:1205.3005)."}, "notes": ["The bands, and so the gap, were made self-consistent with spin–orbit coupling, with no atom moved.", "The crystal has an inversion, which with time reversal keeps every level twofold, so no band's spins are split.", "Coordinates of k are in the reciprocal axes of the conventional cell.", "The remaining notes are on the crystal's structure and ground state.", "Without spin–orbit coupling, the gap in r²SCAN of a halide of Tl or Pb is typically about 10% too narrow.", "With spin–orbit coupling a gap in r²SCAN is usually too narrow, so it needn't be nearer the real one than the gap without."], "values": {"r²SCAN_gap_without_the_coupling_eV": 5.37, "r²SCAN_gap_with_the_coupling_eV": 4.91, "valence_top_at": "near k = (0.33, 1, −0.17)", "conduction_bottom_at": "zone-boundary point k = (0, 0, 0.5)", "valence_spin_splitting_meV": 0, "valence_spin_splitting_coefficient_α_eV_Å": 0, "conduction_spin_splitting_meV": 0, "conduction_spin_splitting_coefficient_α_eV_Å": 0}, "structure": {"cell": {"a": 7.276, "b": 12.599, "c": 7.264, "beta": 109.51}, "sites": [["Cs", "2a", 0, 0, 0], ["Cs", "4g", 0, 0.3336, 0], ["Cs", "4h", 0, 0.1668, 0.5], ["Tl", "2d", 0, 0.5, 0.5], ["F", "4i", 0.2625, 0, 0.7431], ["F", "8j", 0.2403, 0.3407, 0.743]], "relaxed_in": "r²SCAN", "starting_structure": "a calculated one from the Alexandria database"}, "ground_state": {"method": "r²SCAN", "program": "dft", "energy_above_hull_meV_per_atom": 19, "magnetic_order": "none"}, "notes_on_the_results": {"notes": ["Without the coupling, neither edge is a threefold level that lies clear of the other bands, so no split-off energy is given."]}, "run_times": {"this_property": ["r²SCAN+SOC single point with band energies (12 atoms, 36 k-points, with a search for the band edges over many further k-points): 12 s on 16 vCPUs (Intel Xeon)."]}}